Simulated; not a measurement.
{"formula": "YNiSn", "space_group": "Pnma", "property": "Raman spectrum", "method": {"name": "harmonic modes at Γ, from force constants by perturbation theory in r²SCAN", "program": "The DFT code, with our own scripts for the modes and their symmetries", "known_error": "In our tests on 8 metals, half of 23 measured Raman lines were met within 2.1%, but three were 13 to 15% off."}, "notes": ["The lines' areas aren't calculated.", "The k-points can move a metal's low modes far: in our tests a denser mesh raised one by half in one metal, and made a large imaginary one real in another.", "The values leave out spin–orbit coupling."], "caution": "Some of these results are doubtful; see the notes after them.", "structure": {"cell": {"a": 7.145, "b": 4.448, "c": 7.646}, "sites": [["Y", "4c", 0.0132, 0.25, 0.2029], ["Ni", "4c", 0.302, 0.25, 0.915], ["Sn", "4c", 0.1904, 0.25, 0.5871]], "relaxed_in": "r²SCAN", "starting_structure": "a measured one from the Crystallography Open Database"}, "values": {"lines_allowed_by_symmetry": 18, "strongest_line_cm-1": null, "strongest_line_percent_of_area": null, "strongest_line_efficiency_1e-9_per_cm_per_sr": null, "total_efficiency_1e-9_per_cm_per_sr": null, "lines": [{"frequency_cm-1": 68, "symmetry": "Ag", "kinetic_energy_and_motion": "Sn 58%, Y 26%, Ni 16%"}, {"frequency_cm-1": 74, "symmetry": "B1g", "kinetic_energy_and_motion": "Sn 49%, Y 33%, Ni 19%"}, {"frequency_cm-1": 94, "symmetry": "Ag", "kinetic_energy_and_motion": "Sn 56%, Ni 30%"}, {"frequency_cm-1": 96, "symmetry": "B3g", "kinetic_energy_and_motion": "Sn 55%, Ni 45%"}, {"frequency_cm-1": 97, "symmetry": "B2g", "kinetic_energy_and_motion": "Y 45%, Sn 39%, Ni 17%"}, {"frequency_cm-1": 112, "symmetry": "Ag", "kinetic_energy_and_motion": "Ni 76%, Y 21%"}, {"frequency_cm-1": 115, "symmetry": "B2g", "kinetic_energy_and_motion": "Sn 60%, Ni 37%"}, {"frequency_cm-1": 122, "symmetry": "Ag", "kinetic_energy_and_motion": "Y 83%, Ni 16%"}, {"frequency_cm-1": 136, "symmetry": "B3g", "kinetic_energy_and_motion": "Y 96%"}, {"frequency_cm-1": 140, "symmetry": "B2g", "kinetic_energy_and_motion": "Sn 47%, Ni 36%, Y 17%"}, {"frequency_cm-1": 153, "symmetry": "B2g", "kinetic_energy_and_motion": "Y 79%"}, {"frequency_cm-1": 154, "symmetry": "B1g", "kinetic_energy_and_motion": "Y 50%, Ni 48%"}, {"frequency_cm-1": 170, "symmetry": "B2g", "kinetic_energy_and_motion": "Ni 98%"}, {"frequency_cm-1": 174, "symmetry": "Ag", "kinetic_energy_and_motion": "Y 56%, Sn 40%"}, {"frequency_cm-1": 193, "symmetry": "B2g", "kinetic_energy_and_motion": "Y 55%, Sn 44%"}, {"frequency_cm-1": 196, "symmetry": "Ag", "kinetic_energy_and_motion": "Ni 58%, Sn 42%"}, {"frequency_cm-1": 209, "symmetry": "B3g", "kinetic_energy_and_motion": "Ni 53%, Sn 43%"}, {"frequency_cm-1": 214, "symmetry": "B1g", "kinetic_energy_and_motion": "Sn 49%, Ni 34%, Y 17%"}], "optical_modes_by_where_symmetry_allows_them": {"Raman": "6Ag + 3B1g + 6B2g + 3B3g", "infrared": "5B1u + 2B2u + 5B3u", "neither Raman nor infrared": "3Au"}}, "ground_state": {"method": "r²SCAN", "program": "dft", "energy_above_hull_meV_per_atom": 0, "magnetic_order": "none"}, "notes_on_the_results": {"notes": ["In r²SCAN the crystal has no gap, so any laser would be in resonance.", "A separate calculation of its harmonic spectrum, by frozen waves, found no imaginary mode at its own wavevectors.", "The remaining notes are on the crystal's structure and ground state.", "Learned potentials relaxed some other structures of this formula and put them higher, and DFT didn't calculate them, so one may still be lower."]}, "run_times": {"this_property": ["r²SCAN DFPT Γ-point phonons with their ground state (12 atoms, 400 k-points): 25 min on 16 vCPUs (AMD EPYC)."]}}